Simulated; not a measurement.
{"material": "amorphous Si₄₇La₃₆Y₁₇ oxide", "family": "silicate, aluminate and oxynitride glasses", "design": {"Al": 0, "Mg": 0, "Sr": 0, "La": 36, "Y": 17, "Sc": 0, "Ta": 0, "Ti": 0, "nitrogen": 0}, "nominal_atomic_percent": {"Si": 17.18, "La": 13.16, "Y": 6.22, "O": 63.44}, "method": "A learned potential (a NEP fitted to r²SCAN) cooled 16 melts of about 402 atoms from 3704 K at 7 K/ps in LAMMPS. Anions were kept from pairing in the melts, and any percentage of N in the name is of the anions. The densities and neighbours are the potential's, at 300 K, over the 16 that stayed amorphous. The mean coordination counts the anions around a cation, which lie within 3.2 Å of La, 2.1 Å of Si and 3 Å of Y. The neighbours are counted in the same way. The rest are means over small cells, which the potential quenched faster. r²SCAN in the DFT code relaxed the atoms without spin, in a cell whose volume the potential had set, and HSE06 was run on the result. A gap lies between a cell's highest filled and lowest empty levels at Γ, so tail and defect states count. The formation energy is from the elements' crystals and O₂ and N₂ molecules, with no correction. The quench is many orders of magnitude faster than any real melt's, and the glass has no hydrogen or pores, so a deposited film may be denser or lighter. This composition may crystallise or unmix when it is really melted.", "check_against_measurements": {"summary": "This method's density was compared with 56 measurements on bulk silicate, aluminate and oxynitride glasses, of which 23 were new after the potential's last refit. It was 4% low on average and 11% low at worst, in the only glass with Ta, and a change between two glasses was off by 3.7% (root mean square). Only one glass had Ti, and every one with nitrogen also had Mg, Sr, Sc, Y or La. The number density is the same quantity over the known mean mass, so it has the same errors. No deposited film was compared, and nor was any gap, formation energy or coordination number.", "properties": {"density": {"bar": "met", "least_change_taken_as_resolved": "8%"}, "number density": {"bar": "met", "least_change_taken_as_resolved": "8%"}}}, "density_g_per_cm3": {"mean": 4.467, "standard_error": 0.009}, "atoms_per_nm3": {"mean": 69.338, "standard_error": 0.148}, "mean_coordination": {"mean": 5.67, "standard_error": 0.018}, "formation_energy_ev_per_atom": {"mean": -3.397, "standard_error": 0.005}, "r2scan_gap_ev": {"mean": 4.477, "standard_error": 0.075}, "hse06_gap_ev": {"mean": 5.676, "standard_error": 0.052}, "each_glass_density_g_per_cm3": [4.483, 4.475, 4.45, 4.504, 4.447, 4.434, 4.495, 4.473, 4.523, 4.407, 4.473, 4.454, 4.416, 4.438, 4.546, 4.457], "neighbours": {"La": {"O": {"number": 7.397, "distance_angstrom": 2.581}}, "Si": {"O": {"number": 4.002, "distance_angstrom": 1.637}}, "Y": {"O": {"number": 6.619, "distance_angstrom": 2.356}}}, "small_cells": {"asked": 6, "relaxed": 6, "with_hse06": 6, "whose_relaxation_ended_early": 0, "with_crystalline_order": 0}, "run_times": ["a learned potential's quench at 7 K/ps in LAMMPS, 4 melts to a run, 4 runs (402 atoms): 3,534 to 3,935 s each on 4 vCPUs (AMD EPYC).", "a learned potential's quench of 6 small cells in LAMMPS (82 atoms): 274 s on 4 vCPUs (AMD EPYC).", "r²SCAN relaxation, 6 runs (82 atoms): 65 to 102 s each on 16 vCPUs (Intel Xeon).", "r²SCAN single point, 6 runs (82 atoms): 9 to 16 s each on 16 vCPUs (Intel Xeon).", "HSE06 single point, 6 runs (82 atoms): 19 to 41 s each on 16 vCPUs (Intel Xeon)."]}